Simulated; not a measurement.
{"property": "capture of carriers at a defect's level", "host": "crystalline InGaZnO₄, with Ga and Zn ordered in rows", "formula": "InGaZnO4", "space_group": "P2/m", "defect": "Al on a site of Zn next to a vacancy of In", "symbol": "Al_Zn–v_In", "level": "(0/-1)", "lies_on": "site 2 of In's 2 kinds (6 O at a mean 2.19 Å in the crystal)", "series": ["Capture at the levels of Al_Zn–v_In in crystalline InGaZnO₄, with Ga and Zn ordered in rows", "Capture at the (0/-1) level of Al_Zn in crystalline InGaZnO₄, with Ga and Zn ordered in rows, alone and with a neighbouring defect", "Capture at the (0/-1) level of v_In in crystalline InGaZnO₄, with Ga and Zn ordered in rows, alone and with a neighbouring defect"], "method": "Every value is calculated by DFT, and not measured, in our plane-wave PAW DFT code. Each is under its method's name: the screened hybrid HSE06; DD-r²SCAN, which is r²SCAN with a share of 1/ε∞ = 0.247 of unscreened exact exchange; the middle-range hybrid HISS; or plain r²SCAN, whose gap is too narrow. The cell has 168 sites, on r²SCAN's lattice, with one mean-value k-point and smooth cutoffs centred on 510 eV (HSE06 and HISS) and 540 eV (DD-r²SCAN and r²SCAN). Each charge's start came from a search of many sites, shapes and spins in r²SCAN and HSE06, on an earlier build. HSE06 relaxed those starts. To find two states that a downhill path joins, one charge's structure is then given the other charge and relaxed. Each method relaxed both states at those spins, and followed each along the line through the minima, with closed shells kept unpolarised. Lower electronic states were searched for at both minima's structures, and not at the other points. The points take a looser SCF tolerance than the default, which moved a test's energy by under 0.2 meV. Where the carrier leaves its orbital on the defect, the difference of the two curves is extended as a straight line. Levels have Kumagai and Oba's correction (Phys. Rev. B 89, 195205), and count from that method's own band edges. The ions beyond the cell are added, as a second vibration that a point charge displaces, to the relaxation energies, Huang–Rhys factors, light, barriers and cross-sections. Cross-sections follow Alkauskas, Yan and Van de Walle (Phys. Rev. B 90, 075202), on each method's anharmonic curves. All take HSE06's electron–phonon coupling with the bands within 26 meV of the edge, uncorrected for the cell's charge, and a point charge's Sommerfeld factor at HSE06's harmonic mean mass. That analysis is by our own code. There is no spin–orbit coupling, dispersion term, vibrational entropy or narrowing of the gap by vibrations.", "lab_check": {"result": "This kind missed most of the marks that were set before it was compared with measurements. Only its levels passed. The figures are HSE06's, mostly for Si, Ge and GaN, and no gate oxide or silicon nitride was checked.", "levels": "Passed in HSE06 and DD-r²SCAN, and missed in the other two. 55 of 57 were found, and missed by 0.13 eV on average (10% of the gap), and by up to 0.67. DD-r²SCAN's missed by 0.13, HISS's by 0.18 and r²SCAN's by 0.28. Differences within a host missed by 0.14 eV, which is 90% of their mean size, though those over 0.2 eV had the right sign in 93% of pairs. The only three in oxides (Ga₂O₃ and ZnO) were all about 0.4 eV too shallow (34 to 71% of their depth). HSE06's gaps of GaN and AlN are 8% too narrow, and the other hybrids' 5 to 16% too wide. Oxides' gaps may be further off.", "relaxation_energies": "Missed. 20 were too large by 0.17 eV on average (53% of the measured mean), as an offset and not a factor, and the other hybrids' were larger still. In GaN about 0.07 eV of that comes from how the measured ones are defined. Changes within a host were good to 28%, and those over 0.1 eV had the right sign in 96% of pairs. Ten phonon energies were 37% too low, largely as they leave out the ions beyond the cell.", "light": "Missed. All 16 energies were too low, by 0.45 eV on average (17%; DD-r²SCAN's missed by 12% and HISS's by 11%) and by up to 1.3 in ZnO, though changes over 0.2 eV within a host all had the right sign. Ten widths in GaN were within 11% on average, but their order was unreliable.", "cross_sections": "Missed badly. 30 of 44 got a value. The 16 that release under three times their relaxation energy were off by a median factor of 10, and by up to 10⁵. The other 14 were off by a median factor of about 6,000, and by up to 10¹⁰ or more, nearly all too low, as were all 7 at attractive centres.", "barriers": "Missed. The cross-sections' own had a value for only 11, which missed by 0.02 eV on average, or as much as their size. Of the 16 classical barriers on the curves, 8 were under 0.1 eV, and the rest were 0.12 to 2.3 eV. So a high barrier or a small cross-section here doesn't show that the real capture is slow."}, "known_error": "A random sample, of 69 levels of 25 defects, was repeated in HSE06 in a cell about twice as large, at one k-point. In gaps over 2 eV the levels moved by 0.3% of the gap on average, the relaxation energies by 1.5% of their mean and the barriers by 5% of theirs. In narrower gaps those were 1.3%, 7% and 27%, the last mostly in a few cases. Cross-sections typically moved under twofold, but at worst by over 10⁵ (in Ge). By the later, fuller set of those repeats, about one in nine distances between the minima, and one in seven Huang–Rhys factors, moved by 10% or more. Searching 26 crossings in all coordinates changed their barriers by about 20% of their mean, and lowered 5 by over 0.1 eV. In a small cell, VASP's HSE06 repeated 172 sums of the two relaxation energies to 0.3% of their mean in the wider gaps, and to 0.5% in the narrower. In one more it ended in another electronic state, and was 55% higher. A barrier that rests on an extended curve is rough. Searching 61 defects again, with three times the random moves, found a lower state at 7 of their 183 stable charges (4%).", "definitions": "Q is the mass-weighted distance along the straight line from the higher charge's minimum (x = 0) to the lower's (x = 1). A charge's relaxation energy is its energy at the other's structure above its own minimum. Its phonon energy is from the cell's curvature along Q about that minimum, and its Huang–Rhys factor counts the phonons in its relaxation. A barrier on the curves is the least classical energy at which the two states meet, with the carrier at its band's edge. Tunnelling or a crossing off the line can make a real activation energy far lower, and a repulsive centre's field adds to it. Marcus's is (released − λ)²/4λ, for the mean relaxation energy λ, where the two are within twofold. A capture is inverted if it releases more than the final charge's relaxation energy. Light's energies are vertical ones, between the level and that band's edge. They're given where they lie in the gap and both charges keep the carrier on the defect, and don't show that it glows. A width is at half height, for a Gaussian. It takes one vibration along the line for all those in the cell, and so is narrower than they would give wherever soft and stiff ones both take part. A cross-section is for direct capture by many phonons alone, into one final structure, and is the coefficient over √(3kT/m), with the density-of-states mass. It leaves out capture through excited or hydrogen-like states, other vibrations, Auger capture and light, so a real one can be far larger. The carrier is taken to be in its band, though many oxides trap holes by themselves. A host's atom between the sites, with an empty site beside it, has sometimes just swung aside by about 1 Å, with its bonds whole. A small v is a vacancy.", "notes_with_values_in_HSE06_unless_they_name_another_method": ["Some of these results are doubtful; see the notes after them."], "band_gap_eV": {"HSE06": 3.02, "DD-r²SCAN": 4.08, "HISS": 4.04, "r²SCAN": 1.79}, "level_above_valence_band_eV": {"HSE06": 0.76, "DD-r²SCAN": 1.44, "HISS": 1.36}, "distance_between_the_minima_u½Å": {"HSE06": 3.44, "DD-r²SCAN": 3.57, "HISS": 3.66}, "longest_move_of_an_atom_Å": {"HSE06": 0.21, "DD-r²SCAN": 0.21, "HISS": 0.23}, "part_of_each_relaxation_energy_from_ions_beyond_the_cell_eV": 0.26, "states": [{"charge": 0, "net_spin_μB": 2, "structure_in_HSE06": "One Al lies on a 5-fold site of Zn, with 5 O at 1.76 to 2.28 Å. A 6-fold site of In is empty, 3.56 Å from the Al.", "relaxation_is_a_rough_one_from_an_extended_curve_in": "HSE06", "relaxation_energy_eV": {"HSE06": 1.11, "DD-r²SCAN": 1.31, "HISS": 1.45}, "phonon_energy_meV": {"HSE06": 25, "DD-r²SCAN": 26, "HISS": 27}, "Huang_Rhys_factor": {"HSE06": 37.0, "DD-r²SCAN": 44.0, "HISS": 49.0}}, {"charge": -1, "net_spin_μB": 1, "structure_in_HSE06": "One Al lies on a 5-fold site of Zn, with 4 O at 1.75 to 1.84 Å. A 6-fold site of In is empty, 3.54 Å from the Al.", "relaxation_energy_eV": {"HSE06": 1.33, "DD-r²SCAN": 1.46, "HISS": 1.55}, "phonon_energy_meV": {"HSE06": 30, "DD-r²SCAN": 31, "HISS": 31}, "Huang_Rhys_factor": {"HSE06": 39.0, "DD-r²SCAN": 43.0, "HISS": 45.0}}], "electron_capture": {"reaction": "Al_Zn–v_In(0) + e⁻ → Al_Zn–v_In(-1)", "centre": "neutral", "energy_released_eV": {"HSE06": 2.26, "DD-r²SCAN": 2.64, "HISS": 2.69}, "barrier_rests_on_an_extended_curve_in": "HSE06, DD-r²SCAN and HISS", "Marcus's_barrier_eV": {"HSE06": 0.22, "DD-r²SCAN": 0.28, "HISS": 0.23}, "emitted_light_eV": {"HSE06": 0.93, "DD-r²SCAN": 1.18, "HISS": 1.13}, "its_width_at_0_K_eV": {"DD-r²SCAN": 0.52, "HISS": 0.54}, "absorbed_light_that_frees_the_carrier_eV": {"DD-r²SCAN": 3.95}, "doubts_on_the_cross_section": "The coupling was taken at a minimum beyond the stretch over which the curves follow one orbital, so it may be another orbital's.", "direct_multiphonon_cross_section_at_300_K_cm²": {"HSE06": 1.3e-17, "DD-r²SCAN": 1.2e-18, "HISS": 1.8e-18}, "its_range_among_the_hybrids_in_decades": 1.0, "in_HSE06": {"coupling_eV_per_u½Å": 0.028, "coupling_taken_at": "Al_Zn–v_In(0)", "Sommerfeld_factor_at_300_K": 1.0, "coefficient_at_300_K_cm³_per_s": 2.9e-10, "cross_section_cm²": {"150 K": 2.9e-18, "450 K": 3.1e-17}, "its_activation_energy_near_300_K_eV": 0.06}}, "hole_capture": {"reaction": "Al_Zn–v_In(-1) + h⁺ → Al_Zn–v_In(0)", "centre": "attractive", "energy_released_eV": {"HSE06": 0.76, "DD-r²SCAN": 1.44, "HISS": 1.36}, "barrier_rests_on_an_extended_curve_in": "HSE06 and DD-r²SCAN", "barrier_on_the_curves_eV": {"HSE06": 0.04, "DD-r²SCAN": 0.0, "HISS": 0.0}, "Marcus's_barrier_eV": {"HSE06": 0.04, "DD-r²SCAN": 0.0, "HISS": 0.0}, "emitted_light_eV": {"DD-r²SCAN": 0.13}, "absorbed_light_that_frees_the_carrier_eV": {"HSE06": 2.09, "DD-r²SCAN": 2.91, "HISS": 2.91}, "doubts_on_the_cross_section": "The coupling along the line is very weak, as it is where symmetry forbids it, so other vibrations, or a band just past the edge, may carry the capture. The coupling was taken at a minimum beyond the stretch over which the curves follow one orbital, so it may be another orbital's. An attractive centre often captures much faster through its hydrogen-like states.", "direct_multiphonon_cross_section_at_300_K_cm²": {"HSE06": 6e-17, "DD-r²SCAN": 2.2e-16, "HISS": 2e-16}, "its_range_among_the_hybrids_in_decades": 0.6, "in_HSE06": {"coupling_eV_per_u½Å": 0.0005, "coupling_taken_at": "Al_Zn–v_In(0)", "Sommerfeld_factor_at_300_K": 18.0, "coefficient_at_300_K_cm³_per_s": 4.9e-10, "cross_section_cm²": {"150 K": 9.3e-17, "450 K": 4.6e-17}, "its_activation_energy_near_300_K_eV": -0.02}}, "agreement_between_methods": {"the_level_lies": {"in the gap's lower half": "HSE06, DD-r²SCAN and HISS"}, "the_lower_barrier_on_the_curves_is": {"the hole's": "HSE06, DD-r²SCAN and HISS"}, "the_electron's_capture_is": {"inverted": "HSE06, DD-r²SCAN and HISS"}, "the_hole's_capture_is": {"not inverted": "HSE06 and HISS", "inverted": "DD-r²SCAN"}, "range_of_λ_among_the_hybrids_as_percent_of_its_mean": 21}, "atoms_in_HSE06": {"orbital_that_takes_the_carrier": "By Löwdin's projections at x = 0.5 and one k-point, which can make like atoms differ, it has 78% on O9 (mostly p), and 2% on the half of the atoms that is furthest from the defect.", "bonds_and_near_distances_that_change_most_Å_from_0_to_-1": ["Ga1–O13 2.017 → 2.210", "In1–O9 2.293 → 2.107", "In2–O9 2.297 → 2.113", "Ga1–O9 2.029 → 1.849", "O11–Zn1 2.451 → 2.344", "In2–O12 2.199 → 2.299", "O10–O9 3.599 → 3.672", "O10–O7 4.802 → 4.852", "O9–O6 3.620 → 3.668"], "shortest_distances_between_a_vacancy's_neighbours_Å": ["O–O 3.09 → 3.11 (2.86 in the perfect crystal)", "O–O 3.12 → 3.12 (2.86 in the perfect crystal)", "O–O 3.18 → 3.20 (2.86 in the perfect crystal)", "O–O 3.21 → 3.21 (2.86 in the perfect crystal)", "O–O 3.21 → 3.22 (2.95 in the perfect crystal)", "O–O 3.22 → 3.23 (2.95 in the perfect crystal)"], "columns": "atom | place at x = 0, in Å from the defect's middle | move to x = 1, in Å | moments at x = 0 and 1, in μB | Bader charges likewise", "nearest_atoms": ["Al1 | 0.85 0.49 1.49 | 0.00 0.00 -0.03 | 0.00 0.00 | 2.57 2.57", "O1 | 0.99 0.57 -0.27 | 0.03 0.01 -0.01 | 0.00 0.00 | -1.45 -1.47", "O2 | 2.41 -0.38 1.83 | -0.01 0.00 0.03 | 0.00 0.00 | -1.48 -1.48", "O3 | 0.88 2.27 1.85 | -0.01 -0.01 0.00 | 0.00 0.00 | -1.48 -1.48", "O4 | -0.73 -0.43 1.74 | 0.00 0.00 -0.01 | 0.00 0.00 | -1.47 -1.47", "O5 | 0.90 0.51 3.76 | -0.01 0.00 0.03 | 0.00 0.00 | -1.38 -1.38", "O6 | -2.65 -1.53 -2.62 | 0.00 0.00 -0.01 | 0.87 0.88 | -0.73 -0.73", "O7 | -0.88 -2.56 -0.31 | 0.01 -0.03 0.01 | 0.01 0.01 | -1.30 -1.31", "O8 | -2.67 0.53 -0.28 | -0.01 0.00 0.00 | 0.01 0.01 | -1.31 -1.31", "O9 | 0.97 -1.50 -2.71 | 0.05 -0.03 0.02 | 0.88 0.00 | -0.74 -1.32", "O10 | -0.81 1.62 -2.67 | -0.01 0.02 -0.01 | 0.01 0.00 | -1.32 -1.32", "O11 | -0.78 -0.44 -4.73 | 0.01 0.00 -0.05 | 0.02 0.00 | -1.33 -1.33", "In1 | 0.74 -3.35 -1.38 | 0.01 0.10 -0.12 | 0.01 0.00 | 1.99 1.99", "In2 | 2.47 -0.43 -1.34 | -0.08 -0.06 -0.13 | 0.01 0.00 | 1.99 1.99", "Ga1 | 0.81 -1.43 -4.73 | 0.03 -0.01 0.20 | 0.01 0.00 | 1.99 1.99", "O12 | 4.17 0.50 -0.31 | -0.04 -0.03 -0.03 | 0.00 0.00 | -1.33 -1.34", "O13 | 0.82 -1.42 -6.75 | 0.01 -0.01 0.01 | 0.00 0.00 | -1.34 -1.34", "Zn1 | -0.88 -0.47 -7.17 | 0.03 -0.01 0.06 | 0.00 0.00 | 1.35 1.35"]}, "curves_in_HSE06": {"columns": "x | Q in u½Å | the cell's energy in eV above its own minimum, of Al_Zn–v_In(0) | of Al_Zn–v_In(-1). Brackets mark a point that the curve leaves out, as one charge's electrons are changing their state there or before it, and a dash one that wasn't obtained.", "points": ["-1.68 | -5.77 | 2.620 | –", "-1.24 | -4.27 | 1.407 | –", "-0.81 | -2.79 | 0.599 | –", "-0.39 | -1.35 | 0.139 | (1.455)", "0.00 | 0.00 | 0.000 | (1.071)", "0.25 | 0.86 | 0.058 | 0.645", "0.50 | 1.72 | 0.228 | 0.300", "0.75 | 2.58 | 0.491 | 0.078", "1.00 | 3.44 | (0.625) | 0.000", "1.34 | 4.60 | (0.784) | 0.159", "1.65 | 5.67 | (1.234) | 0.623", "1.95 | 6.71 | (2.019) | 1.425", "2.25 | 7.75 | (3.202) | 2.629"]}, "host_crystal": {"primitive_cell_Å": ["6.6346 0.0248 0.0275", "-1.6479 2.8543 0.0000", "1.6985 0.9806 8.6074"], "supercell_matrix": [[-2, -3, 1], [0, 3, -1], [-1, -3, -1]], "nearest_image_Å": 13.2, "means_over_directions_in_r²SCAN": {"optical_permittivity": 4.05, "static_permittivity": 11.9, "mean_longitudinal_optical_phonon_meV": 70}, "masses_of_one_band_and_valley_in_HSE06": {"electron": {"density_of_states": 0.25, "harmonic_mean": 0.25}, "hole": {"density_of_states": 2.1, "harmonic_mean": 1.7}}}, "notes_on_the_results": {"notes_with_values_in_HSE06_unless_they_name_another_method": ["Al_Zn–v_In(0) is never the lowest charge (a negative U), by at least 0.37 eV: +1 and -1 are equal at 1.13 eV from the valence band's edge, though their lowest states and its own aren't all on one kind of site.", "The search for starts, in HSE06 or r²SCAN, met a state well under its own lowest Al_Zn–v_In(0), at this charge or another, in which the host had rearranged further or another defect had formed. That state wasn't taken as a start.", "In the search for starts Al_Zn–v_In(0) had another spin within 0.1 eV, so its spin is undecided.", "In HSE06 the carrier changes its orbital on the defect between the minima. The curves keep to one orbital, so barriers beyond that change are less sure.", "In r²SCAN a carrier spread over the cell on relaxing, so there are no values."]}, "run_times": ["HSE06 relaxation and search for lower electronic states in our DFT code, 3 runs (167 atoms): 34 to 42 s each on one H100.", "HSE06 in our DFT code: both charges' relaxations, the points of both curves, and the searches for lower electronic states (167 atoms): 334 s on one H100.", "HSE06 relaxation of the perfect supercell, and band edges in the primitive cell, in our DFT code (168 atoms): 20 s on one H200.", "HSE06 electron–phonon couplings with the band edges in our DFT code (167 atoms): 123 s on one H100.", "DD-r²SCAN in our DFT code: both charges' relaxations, the points of both curves, and the searches for lower electronic states (167 atoms): 420 s on one H100.", "DD-r²SCAN relaxation of the perfect supercell, and band edges in the primitive cell, in our DFT code (168 atoms): 27 s on one H200.", "HISS in our DFT code: both charges' relaxations, the points of both curves, and the searches for lower electronic states (167 atoms): 424 s on one H100.", "HISS relaxation of the perfect supercell, and band edges in the primitive cell, in our DFT code (168 atoms): 41 s on one H200.", "r²SCAN in our DFT code: both charges' relaxations, the points of both curves, and the searches for lower electronic states (167 atoms): 1,555 s on 32 vCPUs (AMD EPYC 9755).", "r²SCAN relaxation of the perfect supercell, and band edges in the primitive cell, in our DFT code (168 atoms): 18 s on 32 vCPUs (AMD EPYC)."]}